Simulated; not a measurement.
{"formula": "KLaPuBr6", "space_group": "P-31c", "property": "relaxed structure and formation energy", "method": {"name": "r²SCAN+rVV10", "program": "dft", "known_error": "On compounds of Pa to Cm in our tests, with or without rVV10, it missed over 50 measured formation enthalpies by 0.07 to 0.08 eV per atom and 147 volumes by 2.2% on average."}, "notes": ["A learned potential took the relaxation's first steps, and DFT finished it. No distortion of lower symmetry was looked for, except any that an order of spins or orbitals brings, so the crystal may be unstable against one.", "The values with spin–orbit coupling rest on a further run, with no atom moved and the spins started along c. All the others leave it out. With Pa to Cm we haven't tested the coupling's effect on the formation energy against measurement, and it can differ much between functionals and between programs.", "The hull is built from a list of measured and predicted phases of these elements, in the same method. Most of those were relaxed by a learned potential and then loosely by DFT, which in a few left the potential's cell as it was.", "In our tests the cohesive energies of Th to Cm missed by up to 1 eV per atom.", "The density takes Pu's mass number as 244.", "Our list of phases has no other structure of this formula, so none was compared.", "A partly filled 5f shell has several states in r²SCAN, and a calculation can end in one that is up to 0.1 eV per atom above the lowest, with another gap and another ranking of the magnetic orders.", "The moments on plutonium are the spins alone, without the orbital moment, which opposes the spin and is usually as large or larger. The real moments on plutonium, and their order, may be quite different, or they may vanish. With five 5f electrons plutonium's real moment is about 1 μB at most, and with six it is zero, so a larger spin here doesn't mean a larger real moment.", "Plutonium has no stable isotope, so this crystal is radioactive.", "Its two gaps alone don't show whether spin–orbit coupling has inverted the bands.", "With spin–orbit coupling a gap in r²SCAN+rVV10 is usually too narrow, unless the bands are inverted, so it needn't be nearer the real one than the gap without.", "r²SCAN+rVV10 can choose the wrong magnetic order, or give one to a crystal that really has none."], "caution": "Some of these results are doubtful; see the notes after them.", "structure": {"cell": {"a": 7.667, "c": 13.433}, "sites": [["K", "2b", 0, 0, 0], ["La", "2c", "1/3", "2/3", 0.25], ["Pu", "2d", "2/3", "1/3", 0.25], ["Br", "12i", 0.0023, 0.3614, 0.1262]], "relaxed_in": "r²SCAN+rVV10", "before_relaxation": {"source": "a calculated one from the Alexandria database", "space_group": "P-31c", "cell": {"a": 7.674, "c": 14.482}, "sites": [["K", "2b", 0, 0, 0], ["La", "2c", "1/3", "2/3", 0.25], ["Pu", "2d", "2/3", "1/3", 0.25], ["Br", "12i", 0.0005, 0.3619, 0.1334]]}}, "values": {"formation_energy_eV_per_atom": -2.014, "energy_above_hull_meV_per_atom": 70, "cohesive_energy_eV_per_atom": 3.99, "band_gap_eV": 0.53, "gap_is_direct": true, "least_direct_gap_eV": 0.53, "density_g_per_cm3": 4.38, "volume_Å3_per_atom": 37.99, "magnetic_order": "ferromagnetic", "kind_of_order_is_decided_in_this_method": false, "net_moment_μB_per_formula_unit": 6.0, "formation_energy_with_spin_orbit_eV_per_atom": -1.977, "band_gap_with_spin_orbit_eV": 0.31, "dimensions_of_bonding": 3, "is_polar": false, "nearest_neighbours_Å": {"La–Br": 2.96, "Pu–Br": 2.98, "K–Br": 3.24}, "neighbours": {"K": "6 Br at 3.24 Å [KBr₆ octahedron, angles 85 to 95°]", "La": "6 Br at 2.96 Å [LaBr₆ octahedron, angles 84 to 93°]", "Pu": "6 Br at 2.98 Å [PuBr₆ octahedron, angles 83 to 93°]", "Br": "1 La at 2.96 Å, 1 Pu at 2.98 Å and 1 K at 3.24 Å"}, "lowest_mixture_of_other_formulas": [{"formula": "K2LaBr5", "space_group": "Pnma", "share_of_atoms": 0.444, "formation_energy_eV_per_atom": -2.177, "structure_is_from": "the Materials Project"}, {"formula": "Pu3Br7", "space_group": "P6_3mc", "share_of_atoms": 0.318, "formation_energy_eV_per_atom": -1.907, "structure_is_from": "Alexandria"}, {"formula": "LaBr3", "space_group": "P6_3/m", "share_of_atoms": 0.222, "formation_energy_eV_per_atom": -2.301, "structure_is_from": "the Materials Project"}, {"formula": "Pu", "share_of_atoms": 0.016}], "energy_above_that_mixture_meV_per_atom": 70}, "notes_on_the_results": {"notes": ["Through its 6 Br, La shares edges with 3 Pu. Through its 6 Br, Pu shares edges with 3 La. That count leaves out K.", "The formation energy is relative to bcc K, double hcp La, distorted δ-Pu (not its usual form, antiferromagnetic in r²SCAN+rVV10, unlike the real metal) and solid Br₂.", "The magnetic order is undecided, since the lowest states are too close to rank with confidence. The spins lie 7.7 Å or more apart and hardly couple, so they would be paramagnetic at all but the lowest temperatures.", "The band gap is direct, at M. Both edges of the gap belong to the majority spin. r²SCAN puts the filled 5f levels of plutonium too high and the empty ones too low, so the real gap may be much wider than r²SCAN's, as it was by 1.5 to 2 eV in our tests of three dioxides."]}, "run_times": {"relaxation_and_ground_state": ["The learned potential PET-OMat, first guess at the structure, which DFT may not use (18 atoms): 9 s on 4 vCPUs (Intel Xeon).", "r²SCAN+rVV10 single point (18 atoms, 18 k-points, spin-polarised): 2.8 min on 4 vCPUs (Intel Xeon).", "r²SCAN+rVV10 single point, 14 runs (spin-polarised): from 27 s (18 atoms, 48 k-points, light settings) to 2.3 min (36 atoms, 24 k-points, light settings) on 16 vCPUs, summing to 15 min.", "r²SCAN+rVV10 relaxation, 6 runs (spin-polarised): from 96 s (18 atoms, 48 k-points, 2 steps) to 12 min (36 atoms, 16 k-points, 10 steps) on 16 vCPUs, summing to 26 min.", "r²SCAN+rVV10 single point with band energies, 3 runs (18 atoms, spin-polarised): from 45 s (75 k-points, bands at 40 k-points) to 83 s (75 k-points, bands at 34 k-points) on 16 vCPUs, summing to 3.2 min.", "r²SCAN+rVV10+SOC single point with band energies, 2 runs (18 atoms, 32 k-points): 4.8 min (bands at 14 k-points) and 19 min (with a search for the band edges over many further k-points) on 16 vCPUs (Intel Xeon).", "Together these used 19 vCPU-hours."]}}